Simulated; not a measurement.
{"formula": "Li4Np3S8", "space_group": "R-3m", "property": "effective masses", "method": {"name": "r²SCAN without spin–orbit coupling or phonons, as the bare bands' conductivity masses, averaged over each edge's carriers at 300 K", "program": "The DFT code and BoltzTraP2 26.3.1"}, "notes": ["A carrier's mass is the harmonic mean over directions.", "The distance to the next band is the least at one k-point, among the states within 0.1 eV of the edge.", "The masses are averaged over magnetic domains.", "The moments are held in their order, which a real crystal may have lost at 300 K. Another order, even of nearly the same energy, can halve or double a heavy mass.", "In reality an actinide's 5f bands are much changed by spin–orbit coupling and by correlation, which are left out, so the figures for any edge that is made of them are only a rough guide.", "The remaining notes are on the crystal's structure and ground state.", "A partly filled 5f shell has several states in r²SCAN, and a calculation can end in one that is up to 0.1 eV per atom above the lowest, with another gap and another ranking of the magnetic orders.", "The ground state's moments on neptunium are the spins alone, without the orbital moments that spin–orbit coupling brings. The real moments on neptunium, and their order, may be quite different, or they may vanish.", "r²SCAN puts the filled 5f levels of neptunium too high and the empty ones too low, so the real gap may be much wider than r²SCAN's.", "With spin–orbit coupling a gap in r²SCAN is usually too narrow, so it needn't be nearer the real one than the gap without.", "r²SCAN can choose the wrong magnetic order, or give one to a crystal that really has none."], "caution": "Some of these results are doubtful; see the notes after them.", "structure": {"cell": {"a": 7.891, "c": 19.399}, "sites": [["Li", "3a", 0, 0, 0], ["Li", "3b", 0, 0, 0.5], ["Li", "6c", 0, 0, 0.365], ["Np", "9d", 0.5, 0, 0.5], ["S", "6c", 0, 0, 0.2425], ["S", "18h", 0.1631, 0.8369, 0.0906]], "relaxed_in": "r²SCAN", "starting_structure": "a calculated one from the Alexandria database"}, "values": {"electron_mass_mₑ": 5.8, "electron_masses_by_direction_mₑ": {"in the ab plane": 4.2, "along c": 26}, "electron_density_of_states_mass_mₑ": 6.1, "effective_density_of_conduction_states_at_300_K_per_cm3": 3.8e+20, "distance_to_the_next_conduction_band_of_its_spin_eV": 0.05, "hole_mass_mₑ": 11, "hole_masses_by_direction_mₑ": {"in the ab plane": 8.7, "along c": 29}, "hole_density_of_states_mass_mₑ": 7.9, "effective_density_of_valence_states_at_300_K_per_cm3": 5.6e+20, "distance_to_the_next_valence_band_of_its_spin_eV": 0.0}, "ground_state": {"method": "r²SCAN", "program": "dft", "energy_above_hull_meV_per_atom": 57, "magnetic_order": "antiferromagnetic"}, "notes_on_the_results": {"notes": ["The gap of these bands, 1.15 eV, is well under HSE06's, 2.38, so their edges may be other states than the real ones, or have other shapes.", "The magnetic cell is twice as large as the crystal's primitive cell. That folds the bands, so the next band can be the same one, brought from another wavevector.", "The remaining notes are on the crystal's structure and ground state.", "In its magnetic order, a distortion shifts atoms by up to 0.01 Å, which is averaged out in the structure that is given."], "on_the_method": {"known_error": "We have no test on magnets or on bands as narrow as its electrons' and holes', whose masses depend strongly on the functional, and whose real carriers often hop as small polarons."}}, "run_times": {"this_property": ["r²SCAN single point with band energies, 5 runs (30 atoms, 60 k-points, spin-polarised): from 1.9 min (bands at 28 k-points) to 20 min (bands at 320 k-points) on 16 vCPUs, summing to 38 min.", "BoltzTraP2, band interpolation and Boltzmann transport (30 atoms, 34 bands, 271 irreducible k-points): 9 s on 4 vCPUs (AMD EPYC).", "Together these used 10 vCPU-hours."]}}